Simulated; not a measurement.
{"formula": "RbNaMgBr4", "space_group": "P2_1/m", "property": "band gap", "method": {"name": "HSE06, without phonons or spin–orbit coupling, but for the values that name the coupling", "program": "dft"}, "notes": ["Coordinates of k are in the reciprocal axes of the conventional cell."], "values": {"band_gap_eV": 5.23, "gap_type": "indirect, but nearly direct", "valence_top_at": "zone-boundary point k = (0.5, 0, −0.5)", "conduction_bottom_at": "Γ", "least_direct_gap_eV": 5.24, "least_direct_gap_at": "Γ", "band_gap_with_spin_orbit_eV": 5.16}, "structure": {"cell": {"a": 7.08, "b": 7.379, "c": 9.056, "beta": 107.18}, "sites": [["Rb", "2e", 0.2358, 0.25, 0.0537], ["Na", "2e", 0.2201, 0.25, 0.5556], ["Mg", "2e", 0.7681, 0.25, 0.6713], ["Br", "2e", 0.5366, 0.25, 0.4093], ["Br", "2e", 0.586, 0.25, 0.866], ["Br", "4f", -0.0102, 0.4952, 0.2803]], "relaxed_in": "r²SCAN+rVV10", "starting_structure": "a calculated one from the Alexandria database"}, "ground_state": {"method": "r²SCAN+rVV10", "program": "dft", "energy_above_hull_meV_per_atom": 59, "band_gap_eV": 4.68, "magnetic_order": "none"}, "notes_on_the_results": {"notes": ["The gap with spin–orbit coupling is HSE06's, less the 0.07 eV that the coupling takes from the gap in r²SCAN on this structure."], "on_the_method": {"known_error": "In our tests on ten ionic halides to which it gave 4 to 6 eV, HSE06 was 1.1 to 2.6 eV narrower than the measured band gap."}}, "run_times": {"this_property": ["HSE06 single point with band energies (14 atoms, 18 k-points, bands at 6 k-points): 26 s on 16 vCPUs (Intel Xeon).", "r²SCAN single point (14 atoms, 24 k-points): 10 s on 4 vCPUs (Intel Xeon).", "r²SCAN single point (14 atoms, 90 k-points): 14 s on 16 vCPUs (Intel Xeon).", "r²SCAN single point with band energies (14 atoms, 24 k-points, bands at 73 k-points): 17 s on 16 vCPUs (Intel Xeon).", "r²SCAN single point with band energies (14 atoms, 24 k-points, bands at 20 k-points): 24 s on 4 vCPUs (Intel Xeon).", "r²SCAN+SOC single point with band energies (14 atoms, 24 k-points, with a search for the band edges over many further k-points): 20 s on 16 vCPUs (Intel Xeon).", "Together these used 23 vCPU-minutes.", "Of these, the runs added for a study of the band edges with spin–orbit coupling (methods run: r²SCAN, r²SCAN+SOC) used 16 vCPU-minutes.", "A calculation may also rest on runs that weren't added for it."]}}